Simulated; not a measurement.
{"formula": "DyNi4Cd", "space_group": "F-43m", "property": "magnetic ground state among collinear orders", "method": {"name": "r²SCAN", "program": "our DFT code", "known_error": "On metals of V to Ni other than oxides and halides in our tests, it told rightly whether a magnet has a net moment or is an antiferromagnet in 82 of 96, made strong magnets' net moments 14% too large on average, and gave moments to 13 of 22 that have no magnetic order. Its competing phases and elements may have used one too. Put on one zero, their energies agreed within 0.13 meV per atom in nine of ten, but about one magnetic run in fifty ended in another state."}, "notes": ["The moments are spins alone, and a site's is that within a sphere whose radius is about 0.4 of its atom's shortest bond.", "Moments that are too large can reverse the polarisation's sign, as they do in iron.", "Dy is calculated as trivalent, with its 4f electrons held in the core, so their moment and levels are left out. Its PAW file is pslibrary's, regenerated with an added f projector that was set by agreement with VASP.", "In our tests r²SCAN made most magnetic metals' net moments too large, a few by over half. A weak moment can be several times too large, and even a large one may not be real."], "caution": "Some of these results are doubtful; see the notes after them.", "structure": {"cell": {"a": 6.953}, "sites": [["Dy", "4a", 0, 0, 0], ["Ni", "16e", 0.6239, 0.6239, 0.6239], ["Cd", "4c", 0.25, 0.25, 0.25]], "relaxed_in": "r²SCAN", "starting_structure": "a calculated one from the Materials Project"}, "values": {"magnetic_order_without_4f_moments": "ferromagnetic", "kind_of_order_is_decided_in_this_method": false, "net_moment_without_4f_moments_μB_per_formula_unit": 0.62, "magnetisation_without_4f_moments_T": 0.086, "site_moments_without_4f_moments_μB": {"Dy": -0.04, "Ni": 0.21}, "spin_polarisation_at_fermi_level_percent_without_4f_moments": -27, "list_of_orders": [{"order": "parallel spins", "energy_meV_per_magnetic_atom": 0}, {"order": "no moments", "energy_meV_per_magnetic_atom": 9.2}]}, "ground_state": {"method": "r²SCAN", "program": "our DFT code", "energy_above_hull_meV_per_atom": 0}, "notes_on_the_results": {"notes": ["By their coarse meshes of k-points, the list's energies can be several meV off.", "The polarisation is averaged over about 0.1 eV, and is negative since it favours the minority spin.", "The magnetic order is undecided, since the lowest states are too close to rank with confidence. One of them has no moments, and the values are for another. DFT often gives a metal weak moments, outside its 4f shells, that the real one lacks, so this one's may not be real.", "This is the lowest state found from eight collinear starts. The list's distances and energies, per Ni, are from rougher runs with fewer k-points, on the structure relaxed from parallel spins. With the full k-points, and relaxed only where that promised a gain, the best other state lies 1.5 meV per Ni higher."]}}